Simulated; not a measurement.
{"formula": "YZrIn2", "space_group": "P4/mmm", "property": "plasma frequency and Fermi velocity", "method": {"name": "r²SCAN", "program": "The DFT code and BoltzTraP2 26.3.1", "known_error": "In our tests on 28 metals, its plasma frequencies missed the measured ones by 13% in the median and were mostly too high, most of all in the magnets Fe and FeSn, at 1.7 and 2.6 times the measured."}, "notes": ["BoltzTraP2 interpolated the bands from 693 irreducible k-points. The sums over the Fermi surface are at 300 K, without spin–orbit coupling. The plasma frequency is Drude's, unscreened. All electrons are taken to have one mean free path λ, which isn't calculated. Correlations that make electrons heavier are left out.", "These are the figures of the magnetic order that is given, and can change much with that order.", "The remaining notes are on the crystal's structure and ground state.", "r²SCAN can give a metal moments that are too large, or that the real one lacks, and can choose the wrong order."], "caution": "The crystal's structure or ground state is in some doubt; see the notes after the results.", "values": {"plasma_frequency_eV": 4.32, "rms_fermi_velocity_1e5_m_per_s": 5.16, "resistivity_times_mean_free_path_1e-16_ohm_m2": 14.6, "lowest_plasma_frequency_eV": 3.47, "highest_plasma_frequency_eV": 4.69, "resistivity_times_mean_free_path_along_best_axis_1e-16_ohm_m2": 12.2, "resistivity_times_mean_free_path_along_worst_axis_1e-16_ohm_m2": 23.5}, "structure": {"cell": {"a": 3.271, "c": 8.926}, "sites": [["Y", "1a", 0, 0, 0], ["Zr", "1b", 0, 0, 0.5], ["In", "2h", 0.5, 0.5, 0.2614]], "relaxed_in": "r²SCAN", "starting_structure": "a calculated one from the Alexandria database"}, "ground_state": {"method": "r²SCAN", "program": "dft", "energy_above_hull_meV_per_atom": 38, "magnetic_order": "antiferromagnetic", "kind_of_order_is_decided_in_this_method": false}, "notes_on_the_results": {"notes": ["The plasma frequency is 4.69 eV in the ab plane and 3.47 along c, with a root mean square of 4.32. On their own k-mesh, these sums have 0.64 states per eV and atom at the Fermi level.", "The resistivity times λ is 12.2 × 10⁻¹⁶ Ω m² in the ab plane and 23.5 along c, with a harmonic mean of 14.6.", "The remaining notes are on the crystal's structure and ground state.", "The magnetic order is undecided, since the lowest states are too close to rank with confidence."]}, "run_times": {"this_property": ["r²SCAN single point with band energies, 7 runs (8 atoms, 1,156 k-points, spin-polarised): from 20 s (bands at 56 k-points) to 36 s (bands at 320 k-points) on 16 vCPUs, summing to 3.4 min.", "BoltzTraP2, band interpolation and Boltzmann transport, 4 runs (8 atoms, 14 bands): from 6 s (56 irreducible k-points) to 15 s (693 irreducible k-points) on 4 vCPUs (AMD EPYC), summing to 40 s.", "Together these used 57 vCPU-minutes."]}}